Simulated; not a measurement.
{"formula": "Li2BaCaP2", "space_group": "P-3m1", "property": "refractive index and optical absorption", "method": {"name": "r²SCAN by independent particles, moved to HSE06's gap, without excitons, local fields, phonons or spin–orbit coupling", "program": "dft", "known_error": "In our tests on 54 crystals with direct gaps over 1.2 eV, it missed the refractive index measured below the gap by 3% on average, while Abbe numbers were about a quarter too high, and absorption near the edge was often only half the measured."}, "notes": ["The onsets share the error of HSE06's gap. In our tests on 150 semiconductors to which it gave 1 to 4 eV, HSE06 missed the measured gap by 0.3 eV on average, and was up to about 1 eV too narrow in ionic ones."], "caution": "Some of these results are doubtful; see the notes after them.", "structure": {"cell": {"a": 4.421, "c": 7.825}, "sites": [["Li", "2d", "1/3", "2/3", 0.3202], ["Ba", "1a", 0, 0, 0], ["Ca", "1b", 0, 0, 0.5], ["P", "2d", "1/3", "2/3", 0.7155]], "relaxed_in": "r²SCAN", "starting_structure": "a calculated one from the Alexandria database"}, "values": {"refractive_index_at_long_wavelengths": 2.72, "electronic_permittivity": 7.4, "refractive_index_at_589_nm": 3.21, "refractive_index_at_589_nm_by_polarisation": {"across c": 3.08, "along c": 3.48}, "birefringence_at_long_wavelengths": 0.202, "birefringence_at_589_nm": 0.39, "abbe_number": null, "onset_of_direct_absorption_at_1_per_μm_eV": 1.76, "onset_above_band_gap_eV": 0.39, "onset_of_direct_absorption_at_10_per_μm_eV": 2.35, "direct_absorption_at_589_nm_per_μm": 3.3, "efficiency_of_an_ideal_solar_cell_0.5_μm_thick_by_direct_absorption_percent": 19.7}, "ground_state": {"method": "r²SCAN", "program": "dft", "energy_above_hull_meV_per_atom": 5, "magnetic_order": "none"}, "notes_on_the_results": {"notes": ["Every transition is moved up by 0.35 eV, which makes the least direct gap 1.72 eV, as in HSE06. The band gap in HSE06 is 1.37 eV, and without phonons nothing is absorbed between the two.", "The transition across r²SCAN's least direct gap, at Γ, is allowed: its Kane energy 2|p|²/m is 2.38 eV, as a mean over polarisations (0.00 across c and 7.1 along c).", "Some polarisation reaches 1 per μm at 1.72 eV, and at 2.30 eV all of them do, a spread of 0.58 eV. By axis, it is first reached at 2.30 eV across c and 1.72 eV along c.", "Up to 9 eV, the mean ε₂, smoothed by 0.1 eV, has peaks of 9.3 at 3.6 eV, 9.8 at 4.3 eV, 9.3 at 5.4 eV and 8.7 at 6.2 eV.", "Light of 589 nm lies above the direct gap, so the index there is the real part of a complex one, which we haven't tested and which can change fast with the wavelength. The mean index rises by 0.1988 from 656 to 486 nm, for an Abbe number of 11.2, which doesn't count, since the crystal absorbs at or near those wavelengths.", "Sunlight (AM1.5G) offers 34.2 mA/cm² above the band gap of 1.37 eV, of which a film 500 nm thick on a mirror, with no reflection at its front, absorbs 20.3 by direct transitions. With only the radiative loss of a perfect absorber with that gap, a film's efficiency would be 19.7%. With so indirect a gap a real film also absorbs with a phonon's help, as silicon does, and could be far more efficient.", "The remaining notes are on the crystal's structure and ground state.", "At its size, the gap in r²SCAN is typically 20 to 40% too narrow, by our tests, and can be under half the real one."]}, "run_times": {"this_property": ["HSE06 single point (6 atoms, 144 k-points): 11 s on 16 vCPUs (Intel Xeon).", "r²SCAN single point with independent-particle optics (6 atoms, 196 k-points, 54 bands, k·p interpolation between the k-points): 23 s on 4 vCPUs (Intel Xeon).", "r²SCAN single point with independent-particle optics (6 atoms, 196 k-points, 1 k-point for the optics, 20 empty bands): 5 s on 4 vCPUs (Intel Xeon).", "Together these used 4.8 vCPU-minutes."]}}